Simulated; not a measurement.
{"formula": "TcPt3", "space_group": "I4/mmm", "property": "magnetic ground state among collinear orders", "method": {"name": "r²SCAN", "program": "dft", "known_error": "On metals with no moment on V to Ni or in an f shell in our tests, it told rightly whether a magnet has a net moment or is an antiferromagnet in 4 of 7, gave moments to 7 of 18 that have no magnetic order, and made weak magnets' moments several times too large. Its competing phases and elements may have used any of our builds. Put on one zero, their energies agreed within 0.13 meV per atom in nine of ten, but about one magnetic run in fifty ended in another state."}, "notes": ["The moments are spins alone, and a site's is that within a sphere whose radius is about 0.4 of its atom's shortest bond.", "The values with spin–orbit coupling rest on a further run, with no atom moved and the spins started along c. All the others leave it out."], "caution": "Some of these results are doubtful; see the notes after them.", "values": {"magnetic_order": "antiferromagnetic", "kind_of_order_is_decided_in_this_method": true, "net_moment_μB_per_formula_unit": 0.0, "site_moments_μB": {"Tc": [1.15, -1.15]}, "with_spin_orbit": {"sizes_of_spin_moments_μB": {"Tc": 1.09}}, "without_it_on_the_same_k_points": {"sizes_of_spin_moments_μB": {"Tc": 1.15}}, "list_of_orders": [{"order": "the ground state's order (spins opposed in half of the Tc–Tc pairs at 3.88 Å and half at 4.82 Å)", "energy_meV_per_magnetic_atom": -21}, {"order": "spins opposed in none of the Tc–Tc pairs at 3.88 Å and all at 4.82 Å", "energy_meV_per_magnetic_atom": -21}, {"order": "spins opposed in 1/4 of the Tc–Tc pairs at 3.88 Å and 3/4 at 4.82 Å (0.9 μB on Tc)", "energy_meV_per_magnetic_atom": -5.7}, {"order": "no moments", "energy_meV_per_magnetic_atom": 0}]}, "structure": {"cell": {"a": 3.893, "c": 7.913}, "sites": [["Tc", "2a", 0, 0, 0], ["Pt", "2b", 0, 0, 0.5], ["Pt", "4d", 0, 0.5, 0.25]], "relaxed_in": "r²SCAN", "starting_structure": "a calculated one from the Materials Project"}, "ground_state": {"method": "r²SCAN", "program": "dft", "energy_above_hull_meV_per_atom": 54}, "notes_on_the_results": {"notes": ["By their coarse meshes of k-points, the list's energies can be several meV off.", "The crystal lies 54 meV per atom above another structure of this formula, one from Alexandria in space group P4/mmm.", "Spins are opposed in half of the Tc–Tc pairs at 3.89 Å and in half at 4.82 Å. The spins form alternating (101) layers, 3.5 Å apart. Only some starts reach its moments, and DFT often gives such a metal moments that the real one lacks, so this one's may not be real.", "This is the lowest state found from eight collinear starts. The list's distances and energies, per Tc, are from rougher runs with fewer k-points, on the structure relaxed from parallel spins. With the two compared states relaxed and with the full k-points, this state lies 28 meV per Tc below the state without moments."]}}